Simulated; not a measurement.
{"formula": "Ca2MgPuO6", "space_group": "P2_1/c", "property": "refractive index and optical absorption", "method": {"name": "r²SCAN by independent particles, moved to HSE06's gap, without excitons, local fields, phonons or spin–orbit coupling", "program": "dft", "known_error": "We have no test on magnets, and in our tests on 54 other crystals with direct gaps over 1.2 eV, it missed the refractive index measured below the gap by 3% on average."}, "notes": ["Spin–orbit coupling, which is left out, splits a partly filled f shell, and may change the gap and this spectrum markedly.", "The onsets share the error of HSE06's gap. We have no test on such magnets, and in our tests on four magnetic dioxides of actinides HSE06 missed the measured gap by 0.3 eV on average.", "Coordinates of k are in the reciprocal axes of the conventional cell.", "The remaining notes are on the crystal's structure and ground state.", "A partly filled 5f shell has several states in r²SCAN, and a calculation can end in one that is up to 0.1 eV per atom above the lowest, with another gap and another ranking of the magnetic orders.", "r²SCAN puts the filled 5f levels of plutonium too high and the empty ones too low, so the real gap may be much wider than r²SCAN's, as it was by 1.5 to 2 eV in our tests of three dioxides.", "r²SCAN can choose the wrong magnetic order, or give one to a crystal that really has none."], "caution": "Some of these results are doubtful; see the notes after them.", "structure": {"cell": {"a": 5.55, "b": 5.715, "c": 9.67, "beta": 124.79}, "sites": [["Ca", "4e", 0.2336, 0.0547, 0.7476], ["Mg", "2a", 0, 0, 0], ["Pu", "2d", 0.5, 0, 0.5], ["O", "4e", 0.1482, 0.196, 0.448], ["O", "4e", 0.244, 0.7053, 0.4417], ["O", "4e", 0.3597, 0.0411, 0.2527]], "relaxed_in": "r²SCAN", "starting_structure": "a calculated one from the Alexandria database"}, "values": {"refractive_index_at_long_wavelengths": 2.04, "electronic_permittivity": 4.16, "refractive_index_at_589_nm": 2.11, "refractive_index_at_589_nm_by_polarisation": {"at 20° from c": 2.07, "along b": 2.12, "at 55° from a": 2.13}, "birefringence_at_long_wavelengths": 0.042, "birefringence_at_589_nm": 0.057, "abbe_number": null, "onset_of_direct_absorption_at_1_per_μm_eV": 2.67, "onset_above_band_gap_eV": 0.14, "onset_of_direct_absorption_at_10_per_μm_eV": 4.24, "direct_absorption_at_589_nm_per_μm": 0, "efficiency_of_an_ideal_solar_cell_0.5_μm_thick_by_direct_absorption_percent": 5.8}, "ground_state": {"method": "r²SCAN", "program": "dft", "energy_above_hull_meV_per_atom": 31, "magnetic_order": "ferromagnetic"}, "notes_on_the_results": {"notes": ["Every transition is moved up by 1.79 eV, which makes the least direct gap 2.52 eV, as in HSE06. That is also its band gap.", "The transition across r²SCAN's least direct gap, at the zone-boundary point k = (0.5, 0, 0), is forbidden or nearly so: its Kane energy 2|p|²/m is under 0.01 eV. No transition at that point up to 3.0 eV higher has a mean Kane energy of 1 eV.", "Some polarisation reaches 1 per μm at 2.60 eV, and at 2.83 eV all of them do, a spread of 0.24 eV. The first polarisation lies at 58° from c and the last at 17° from a, 84° apart.", "Up to 10 eV, the mean ε₂, smoothed by 0.1 eV, has peaks of 0.22 at 2.8 eV, 0.50 at 3.7 eV, 5.1 at 6.7 eV and 4.5 at 7.7 eV.", "The mean index rises by 0.0780 from 656 to 486 nm, for an Abbe number of 14.2, which doesn't count, since the crystal absorbs at or near those wavelengths.", "Sunlight (AM1.5G) offers 5.9 mA/cm² above the band gap of 2.52 eV, of which a film 500 nm thick on a mirror, with no reflection at its front, absorbs 2.9. With only the radiative loss of a perfect absorber with that gap, a film's efficiency would be 5.8%. That is as uncertain as the absorption near the edge.", "The shift exceeds the gap that it corrects, so the strength of the absorption near the edge is uncertain. Where that absorption is strong, the index is uncertain too, even at long wavelengths. In a magnet one shift for all transitions is crude, and those within an ion's own shell, which colour many such crystals, are missing. With Pu, spin–orbit coupling could lower the edge by anything from almost nothing to about 1.2 eV, and no value from this spectrum is corrected for that. If p, d or f levels of Pu form a band edge, spin–orbit coupling mixes them, which can brighten a weak or forbidden transition, though not one that parity forbids, and can shrink the spread between polarisations. r²SCAN misplaces the f levels of Pu, so the transitions from or to them are unreliable.", "The remaining notes are on the crystal's structure and ground state.", "The ground state's moments on plutonium are the spins alone, without the orbital moments that spin–orbit coupling brings. The real moments on plutonium, and their order, may be quite different, or they may vanish.", "Spin–orbit coupling takes the ground state's largest spin moment from 2.02 to 0.03 μB."]}, "run_times": {"this_property": ["HSE06 single point with band energies, 2 runs (20 atoms, 36 k-points, bands at 6 k-points, spin-polarised): 9.2 to 15 min each on 16 vCPUs (Intel Xeon).", "PBEsol+U single point, 2 runs (20 atoms, 12 k-points, spin-polarised): 23 to 28 s each on 4 vCPUs (Intel Xeon).", "PBEsol+U search for the lowest filling of the orbitals (20 atoms, 12 k-points, spin-polarised, light settings): 77 s on 4 vCPUs (Intel Xeon).", "r²SCAN single point with independent-particle optics, 2 runs (20 atoms, 192 k-points, spin-polarised): 2.2 min (1 k-point for the optics, 70 empty bands) and 29 min (101 empty bands, k·p interpolation between the k-points) on 16 vCPUs (Intel Xeon).", "Together these used 15 vCPU-hours."]}}